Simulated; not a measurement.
{"formula": "AuScS2", "space_group": "P2/c", "property": "Bader charges", "method": {"name": "r²SCAN, with Bader's analysis of the density", "program": "our DFT code", "known_error": "In our tests on over 100 crystals, our DFT code's and VASP's mean charges of an element differed by 0.01 e in the median, and by about 0.3 e at most, in perchlorates, where our DFT code's match a calculation with all the electrons."}, "notes": ["A Bader charge is not an oxidation state: in a salt it's usually smaller, and in an alloy it also counts how the atoms share the space.", "Our own script averages the atoms' charges, and gives any maximum of the density on a bond between two like atoms of a non-metal or metalloid to those atoms.", "The values leave out spin–orbit coupling.", "The remaining notes are on the crystal's structure and ground state.", "The gap in r²SCAN is typically 20 to 30% too narrow, by our tests."], "structure": {"cell": {"a": 7.023, "b": 3.821, "c": 6.576, "beta": 100.47}, "sites": [["Au", "2a", 0, 0, 0], ["Sc", "2f", 0.5, 0.2351, 0.25], ["S", "4g", 0.3027, 0.2557, 0.5443]], "relaxed_in": "r²SCAN", "starting_structure": "a calculated one from the Alexandria database"}, "values": {"mean_charges_e": {"Au": 0.2, "Sc": 1.88, "S": -1.04}, "mean_basin_volumes_Å3": {"Au": 26.2, "Sc": 10.1, "S": 25.2}}, "ground_state": {"method": "r²SCAN", "program": "our DFT code", "energy_above_hull_meV_per_atom": 47, "magnetic_order": "none"}, "run_times": {"this_property": ["Our DFT code, r²SCAN single point with Bader charges (8 atoms, 210 k-points): 29 s on 4 vCPUs (Intel Xeon)."]}}